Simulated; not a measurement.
{"formula": "HgCl2", "space_group": "Pnma", "property": "relaxed structure and ground state", "method": {"name": "PBE", "program": "VASP 6.6.1", "in_general": "The crystal is relaxed with density functional theory in VASP, a plane-wave PAW code, using PBE, a GGA functional, with spin. DFT starts from a learned potential's guess (PET-MAD or PET-OMat) where that lies near the starting structure, and from the starting structure too where the guess goes far. A few collinear magnetic orders are tried wherever a moment survives, and the relaxation keeps the starting symmetry unless such an order lowers it. All this is at 0 K, for perfectly ordered crystals, without zero-point energy, spin–orbit coupling, a Hubbard U or long-range dispersion forces. VASP gives the energies, forces and stresses, and our own optimiser moves the atoms and the cell, with the stress corrected for the finite cutoff."}, "caution": "Some of these results are doubtful; see the notes after them.", "values": {"volume_Å3_per_atom": 34.0, "density_g_per_cm3": 4.42, "formation_energy_eV_per_atom": -0.658, "band_gap_eV": 3.03, "least_direct_gap_eV": 3.03, "magnetic_order": "none"}, "structure": {"cell": {"a": 14.07, "b": 6.8, "c": 4.264}, "sites": [["Hg", "4c", 0.1532, 0.25, 0.0575], ["Cl", "4c", 0.2843, 0.25, 0.3863], ["Cl", "4c", 0.5273, 0.25, 0.786]], "relaxed_in": "PBE", "starting_structure": "a measured one from the Crystallography Open Database", "before_relaxation": {"space_group": "Pnma", "cell": {"a": 12.735, "b": 5.963, "c": 4.325}, "sites": [["Hg", "4c", 0.126, 0.25, 0.05], ["Cl", "4c", 0.255, 0.25, 0.406], ["Cl", "4c", 0.496, 0.25, 0.806]]}}, "measured": ["Measured at an unlisted temperature: a = 12.735 Å, b = 5.963 Å and c = 4.325 Å (Wyckoff, Crystal Structures, volume 1, 1963; COD 9009212). The relaxed volume is 24.2% larger. In the measured cell, the relaxed fractional coordinates put the farthest atom 0.41 Å from its measured place. One Hg atom's 2 nearest Cl in the measured crystal lie at a mean of 2.26 Å, and in the relaxed one the same atoms lie at a mean of 2.31 Å. Either the calculation or the measurement may be at fault, since published coordinates are often much less sure than the cell."], "notes_on_the_results": {"notes": ["Relaxed HgCl₂: space group Pnma, 12 atoms in the primitive cell, 34.00 Å³ per atom, 4.42 g/cm³", "Neighbours: Hg has 2 Cl at 2.30 and 2.32 Å (178° apart) [2 more Cl at 3.31 to 3.40 Å]. Cl1 has 1 Hg at 2.32 Å. Cl2 has 1 Hg at 2.30 Å.", "The strongest bonds, judged by their lengths, form separate HgCl₂ groups, and the shortest contact between those is Hg–Cl at 3.31 Å.", "DFT ends in this structure both from the starting structure and from a learned potential's guess.", "Formation energy: −0.658 eV per atom, from simple cubic Hg (space group Pm-3m, not its usual form) and Cl₂ molecules.", "Magnetism: no moments survive from a start with parallel spins.", "Band gap (PBE): 3.03 eV, direct, at Γ."], "on_the_method": {"caveats": ["Its layers, chains or molecules are all but unbound in this functional, so its volume probably depends on where the relaxation stopped."]}}, "run_times": {"this_calculation": ["VASP, PBE single point, 2 runs (12 atoms, spin-polarised, light settings): 41 s (18 k-points) and 48 s (12 k-points) on 16 vCPUs.", "The learned potential PET-OMat, finite-difference Hessian to precondition DFT's relaxation, 7 runs (12 atoms): 9 to 12 s each on 4 vCPUs (Intel Xeon), summing to 76 s.", "VASP, PBE relaxation, 7 runs (12 atoms): from 89 s (8 k-points, 3 steps) to 9.1 min (60 k-points, 7 steps) on 16 vCPUs, summing to 27 min.", "VASP, PBE single point with band energies (12 atoms, 24 k-points, bands at 77 k-points): 4.0 min on 16 vCPUs (Intel Xeon).", "Together these used 8.7 vCPU-hours."]}}